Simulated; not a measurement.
{"formula": "La2Y", "space_group": "R-3m", "property": "relaxed structure and formation energy", "method": {"name": "r²SCAN", "program": "dft", "known_error": "On alloys and other crystals with few anions or none in our tests, it missed measured formation enthalpies by 0.05 eV per atom and volumes by 1.5% on average. Its competing phases and elements may have used any of our builds. Put on one zero, their energies agreed within 0.13 meV per atom in nine of ten, but about one magnetic run in fifty ended in another state."}, "notes": ["A learned potential took the relaxation's first steps, and DFT finished it. No distortion of lower symmetry was looked for, except any that an order of spins or orbitals brings, so the crystal may be unstable against one.", "The hull is built from a list of measured and predicted phases of these elements, in the same method. Most of those were relaxed by a learned potential and then loosely by DFT, which in a few left the potential's cell as it was.", "In our tests the cohesive energies of 22 transition metals missed by 0.4 eV per atom on average, and a compound carries its elements' errors in proportion.", "The states at the Fermi level are averaged over about 0.1 eV.", "The formation energy is relative to double hcp La and hcp Y (ferromagnetic in r²SCAN, unlike the real metal; the moments lower that metal by about 40 meV per Y atom)."], "caution": "Some of these results are doubtful; see the notes after them.", "values": {"formation_energy_eV_per_atom": 0.047, "energy_above_hull_meV_per_atom": 47, "cohesive_energy_eV_per_atom": 3.95, "band_gap_eV": 0.0, "states_at_fermi_level_per_eV_per_atom": 1.18, "unenhanced_sommerfeld_coefficient_mJ_per_K2_per_mol_of_atoms": 2.77, "density_g_per_cm3": 5.54, "volume_Å3_per_atom": 36.64, "magnetic_order": "ferromagnetic", "kind_of_order_is_decided_in_this_method": true, "net_moment_μB_per_formula_unit": 1.01, "dimensions_of_bonding": 3, "is_polar": false, "nearest_neighbours_Å": {"La–Y": 3.7}, "neighbours": {"La": "3 Y at 3.70 Å and 9 La at 3.74 Å [anticuboctahedron]", "Y": "6 La at 3.70 Å and 6 Y at 3.74 Å [cuboctahedron]"}, "lowest_mixture_of_other_formulas": [{"formula": "La", "share_of_atoms": 0.667}, {"formula": "Y", "share_of_atoms": 0.333}], "energy_above_that_mixture_meV_per_atom": 47}, "structure": {"cell": {"a": 3.744, "c": 27.166}, "sites": [["La", "6c", 0, 0, 0.2229], ["Y", "3a", 0, 0, 0]], "relaxed_in": "r²SCAN", "before_relaxation": {"source": "a calculated one from the Alexandria database", "space_group": "R-3m", "cell": {"a": 3.68, "c": 27.268}, "sites": [["La", "6c", 0, 0, 0.2249], ["Y", "3a", 0, 0, 0]]}}, "notes_on_the_results": {"notes": ["Another structure of this formula, one from Alexandria in space group Immm, lies 9 meV per atom below the crystal. That structure has a formation energy of 0.038 eV per atom and 35.9 Å³ per atom, and is listed with 3 atoms in its primitive cell. On its own mesh of k-points, that structure's gap is zero in r²SCAN.", "DFT often gives a metal weak moments that the real one lacks, so this one's may not be real."]}, "run_times": {"relaxation_and_ground_state": ["The learned potential PET-MAD, first guess at the structure, which DFT may not use (3 atoms): 10 s on 4 vCPUs (AMD EPYC).", "r²SCAN single point, 17 runs: from 7 s (3 atoms, 392 k-points, light settings) to 70 s (6 atoms, 196 k-points, spin-polarised, light settings) on 4 vCPUs, summing to 7.0 min.", "r²SCAN single point (12 atoms, 400 k-points, spin-polarised, light settings): 3.7 min on 16 vCPUs (Intel Xeon).", "r²SCAN relaxation, 2 runs (3 atoms, 432 k-points): 19 s (5 steps) and 28 s (7 steps) on 4 vCPUs (Intel Xeon).", "r²SCAN relaxation, 8 runs: from 9 s (3 atoms, 3,136 k-points, 4 steps) to 6.4 min (12 atoms, 784 k-points, spin-polarised, 2 steps) on 16 vCPUs, summing to 16 min.", "r²SCAN single point with band energies (3 atoms, 3,136 k-points, bands at 267 k-points, spin-polarised): 40 s on 16 vCPUs (Intel Xeon).", "Together these used 6.0 vCPU-hours."]}}